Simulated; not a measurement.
{"formula": "ZnS", "space_group": "F-43m", "property": "a dopant's or impurity's charge states, levels and formation energy", "of": {"defect": "V on Zn's site"}, "series": ["Guests on Zn's site in ZnS (F-43m)", "V on Zn's site in different crystals"], "results": {"r²SCAN": {"method": {"name": "r²SCAN supercell at one k-point, searched from several starting structures in PBEsol, corrected for its size, and set against HSE06's band edges, with the energies of the states that are stable or nearly so from a larger supercell of 128 atoms", "program": "VASP 6.6.1 for the supercells and the alignment of the band edges, and our DFT code for the host's permittivities, gap in HSE06 and competing phases, with our own scripts for the search, the relaxations and the size correction", "known_error": "As it's run here, against 45 measured levels of 3d metals on a site (19 in Si or Ge), this method was 0.21 eV off on average, or 17% of the gap (101% at worst), and mostly too high, where guessing mid-gap is 24% off. Any that it didn't find in the gap (8) count as at its edge. That missed our pass mark, since it often mistook the change from one guest to another. As it's run here, 30 levels of 3d metals were 0.19 eV from measured ones on average, or 22% of their mean depth, and mostly too high. Any that it didn't find in the gap (1) count as at its edge. The tests of the method as it's run here weren't blind: the calculation, and our rules for which values count, were refined after results on those cases had been seen, though nothing was fitted to them. With earlier builds and no larger supercell, a blind test passed our mark on 28 levels of Ti to Cu, nearly all in tetrahedral semiconductors, whose depths were 0.18 eV from measured ones on average (21% of the mean depth), though both in gaps of over 3.5 eV were 0.8 eV too high. Formation energies were checked only for 8 interstitial 3d metals in Si, and were 0.43 eV (16%) from measured ones on average, and mostly too low.", "formation_energies": "They are VASP's, all lowered by 0.05 eV, which is our DFT code's difference from it on single points at a charge of +1, each with its own elements. That is because VASP's PAW files here are lighter."}, "values": {"host_band_gap_in_HSE06_eV": 3.38, "stable_charges": [1, 0], "transition_levels": [{"charges": "+1/0", "above_valence_band_eV": 1.93, "below_conduction_band_eV": 1.45}], "formation_energy_with_fermi_level_at_valence_band_top_eV": {"+3": -0.23, "+2": -0.61, "+1": -0.62, "0": 1.3, "-1": 4.88}, "formation_energy_with_fermi_level_in_mid_gap_eV": 1.06, "growth_for_these_energies": {"favours_the_defect": "most", "chemical_potentials_from_elements_at_0_K_eV": {"V": -1.59, "Zn": -0.9}, "in_equilibrium_with": ["solid VS from the Materials Project"]}, "unpaired_electrons": {"+1": 2, "0": 3}, "further_charges_may_be_stable": true}, "bader_charges": {"method": "Bader's partition of r²SCAN's density in our DFT code, on VASP's structures and spins, in units of e. They are usually much smaller than formal charges.", "by_the_cell's_charge": {"+1": {"guest": 1.54, "atom_that_it_replaces": 0.97, "nearest_neighbours": [{"element": "S", "count": 4, "mean_charge": -1.0, "in_the_perfect_crystal": -0.97}]}, "0": {"guest": 1.33, "atom_that_it_replaces": 0.97, "nearest_neighbours": [{"element": "S", "count": 4, "mean_charge": -1.05, "in_the_perfect_crystal": -0.97}]}}}, "second_code": {"method": "Our DFT code repeated the stable states in r²SCAN as single points on VASP's structures and spins, with its own PAW files and its own energies of the elements. It then searched each for a lower electronic state, with the spin free and the atoms held. The structures, the band edges, any change in a larger supercell and any hydrogen-like estimate are taken from the first calculation, so those aren't checked.", "levels_above_valence_band": {"(+1/0)": {"VASP_eV": 1.93, "dft_eV": 1.95, "difference_as_percent_of_the_gap": 0.6}}, "formation_energy_from_the_elements_in_mid_gap": {"VASP_eV": 0.43, "dft_eV": 0.37, "difference_as_percent": -12.4}, "search_by_charge": {"+1": "It found no state more than 0.05 eV lower.", "0": "It found no state more than 0.05 eV lower."}}}, "HSE06": {"method": {"name": "HSE06 supercell at one k-point, with the atoms relaxed from where r²SCAN left them after a search in PBEsol, and corrected for its size, with r²SCAN's changes of energy in a larger supercell of 128 atoms", "program": "Our DFT code, after the semilocal runs in VASP 6.6.1, with our own scripts for the search, the relaxations and the size correction", "known_error": "As it's run here, against 45 measured levels of 3d metals on a site (19 in Si or Ge), this method was 0.18 eV off on average, or 16% of the gap (101% at worst), where guessing mid-gap is 24% off. Any that it didn't find in the gap (7) count as at its edge. That missed our pass mark, since it often mistook the change from one guest to another. As it's run here, 30 levels of 3d metals were 0.18 eV from measured ones on average, or 21% of their mean depth. Any that it didn't find in the gap (5) count as at its edge. The tests of the method as it's run here weren't blind: the calculation, and our rules for which values count, were refined after results on those cases had been seen, though nothing was fitted to them."}, "values": {"host_band_gap_eV": 3.38, "stable_charges": [1, 0], "transition_levels": [{"charges": "+1/0", "above_valence_band_eV": 1.79, "below_conduction_band_eV": 1.59}], "capture_of_a_carrier": {"charge_before": 0, "captures": "hole", "zero_phonon_line_eV": 1.79, "relaxation_energy_eV": 0.47, "mean_phonon_energy_meV": 35, "huang_rhys_factor": 13.7, "classical_barrier_to_nonradiative_capture_eV": 0.91, "emission_peak_if_radiative_eV": 1.31, "emission_width_at_300_K_eV": 0.39}}}, "DD-RSH-CAM": {"method": {"name": "DD-RSH-CAM supercell at one k-point, with the atoms relaxed from where r²SCAN left them after a search in PBEsol, and corrected for its size, with r²SCAN's changes of energy in a larger supercell of 128 atoms", "program": "Our DFT code, after the semilocal runs in VASP 6.6.1, with our own scripts for the search, the relaxations and the size correction", "known_error": "As it's run here, against 42 measured levels of 3d metals on a site (19 in Si or Ge), this method was 0.23 eV off on average, or 19% of the gap (89% at worst), where guessing mid-gap is 24% off. Any that it didn't find in the gap (7) count as at its edge. That missed our pass mark, since it often mistook the change from one guest to another. It gave no value for 3 more. As it's run here, 27 levels of 3d metals were 0.44 eV from measured ones on average, or 51% of their mean depth. We count that as a miss. Any that it didn't find in the gap (7) count as at its edge. It gave no value for 3 more, which may be the harder ones. The tests of the method as it's run here weren't blind: the calculation, and our rules for which values count, were refined after results on those cases had been seen, though nothing was fitted to them."}, "values": {"host_band_gap_eV": 4.09, "stable_charges": [1, 0], "transition_levels": [{"charges": "+1/0", "above_valence_band_eV": 2.06, "below_conduction_band_eV": 2.04}]}}}, "formation_energy_from_the_elements_in_mid_gap": {"about": "The guest comes from its element at 0 K, and any atom that it replaces returns to its own, so no compound limits their chemical potentials. The Fermi level is in the middle of HSE06's gap, and each method has its own lowest charge there. The elements have r²SCAN's structures and magnetic orders in each method, but for weak moments and moves worth under 0.05 eV, and any change that r²SCAN found in a larger supercell is added in each. Unless it's noted otherwise, the r²SCAN and rev-vdW-DF2 values are VASP's, shifted by our DFT code's difference from it on single points in r²SCAN. The HSE06 value comes from the same code and supercells as its levels, with no dispersion forces. The rev-vdW-DF2 value comes from single points in VASP on r²SCAN's structures and spins, at each charge within 0.5 eV of the lowest in r²SCAN. HSE06's and rev-vdW-DF2's formation energies haven't been checked against measurements. HSE06's value rests on elemental V, and a hybrid is poorly suited to a metal with partly filled d bands.", "r²SCAN": {"program": "VASP, shifted towards our DFT code", "charge": 1, "energy_eV": 0.37}, "HSE06": {"program": "our DFT code", "charge": 1, "energy_eV": -0.21, "by_charge_with_fermi_level_at_valence_band_top_eV": {"+1": -1.9, "0": -0.11}}, "rev-vdW-DF2": {"program": "VASP, shifted towards our DFT code", "charge": 1, "energy_eV": 0.93}, "agreement": {"on_the_sign": "they disagree", "spread_eV": 1.14, "spread_as_percent_of_the_mean_size": 226}}, "explaining_quantities": {"about": "These are for the first supercell, and the charges that came out stable, except those whose energy is only an estimate. Each functional relaxes from the last one's structure, and stops once it's predicted to gain under 8 meV more (16 in r²SCAN, after its first step), so distances may be a few hundredths of an Å off its own minimum, or still the last one's. One k-point can split bonds that should be equal, by as much as 6% for a soft centre in a narrow gap, and so a splitting of that size doesn't show a real distortion. A guest's move off its site may be false too. Orbitals are Kohn–Sham ones at the supercell's one k-point, which misses the band edges, and count from that functional's own valence-band top with no correction for the cell's charge, so they aren't transition levels. The nearest atoms needn't all be bonded.", "host_band_edges_on_r²SCAN's_structure_with_the_mean_potentials_aligned": {"r²SCAN": {"valence_band_top_eV": 0.0, "conduction_band_bottom_eV": 2.7}, "HSE06": {"valence_band_top_eV": -0.45, "conduction_band_bottom_eV": 2.92}}, "host_static_permittivity_in_r²SCAN_principal_values": [8.5, 8.5, 8.5], "r²SCAN": {"moments_and_shares": "within VASP's atomic spheres", "nearest_atoms_of_the_replaced_atom_Å": {"S": [2.33, 2.33, 2.34, 2.34]}, "by_charge": {"+1": {"nearest_atoms_Å": {"S": [2.34, 2.34, 2.34, 2.34]}, "guest_off_its_site_Å": 0.04, "largest_move_of_a_host_atom_Å": 0.06, "the_cell's_moment_μB": 2, "moment_on_the_guest_μB": 1.87, "highest_filled_orbital": {"eV": -0.04, "percent_on_the_guest": 63}, "lowest_empty_orbital": {"eV": 1.75, "percent_on_the_guest": 81}}, "0": {"nearest_atoms_Å": {"S": [2.41, 2.41, 2.42, 2.42]}, "guest_off_its_site_Å": 0.12, "largest_move_of_a_host_atom_Å": 0.17, "the_cell's_moment_μB": 3, "moment_on_the_guest_μB": 2.49, "highest_filled_orbital": {"eV": 1.63, "percent_on_the_guest": 83}, "lowest_empty_orbital": {"eV": 2.82, "percent_on_the_guest": 84}}}}, "HSE06": {"moments_and_shares": "Hirshfeld's and Voronoi's, in our DFT code", "nearest_atoms_of_the_replaced_atom_Å": {"S": [2.33, 2.33, 2.34, 2.34]}, "by_charge": {"+1": {"nearest_atoms_Å": {"S": [2.31, 2.31, 2.32, 2.32]}, "guest_off_its_site_Å": 0.04, "largest_move_of_a_host_atom_Å": 0.05, "the_cell's_moment_μB": 2, "moment_on_the_guest_μB": 1.88, "highest_filled_orbital": {"eV": -0.21, "percent_on_the_guest": 2}, "lowest_empty_orbital": {"eV": 2.73, "percent_on_the_guest": 64}}, "0": {"nearest_atoms_Å": {"S": [2.39, 2.39, 2.4, 2.4]}, "guest_off_its_site_Å": 0.12, "largest_move_of_a_host_atom_Å": 0.16, "the_cell's_moment_μB": 3, "moment_on_the_guest_μB": 2.62, "highest_filled_orbital": {"eV": 1.28, "percent_on_the_guest": 65}, "lowest_empty_orbital": {"eV": 3.92, "percent_on_the_guest": 58}}}}, "DD-RSH-CAM": {"moments_and_shares": "Hirshfeld's and Voronoi's, in our DFT code", "nearest_atoms_of_the_replaced_atom_Å": {"S": [2.33, 2.33, 2.34, 2.34]}, "by_charge": {"+1": {"nearest_atoms_Å": {"S": [2.31, 2.31, 2.32, 2.32]}, "guest_off_its_site_Å": 0.04, "largest_move_of_a_host_atom_Å": 0.05, "the_cell's_moment_μB": 2, "moment_on_the_guest_μB": 1.91, "highest_filled_orbital": {"eV": -0.21, "percent_on_the_guest": 1}, "lowest_empty_orbital": {"eV": 3.7, "percent_on_the_guest": 61}}, "0": {"nearest_atoms_Å": {"S": [2.39, 2.4, 2.4, 2.4]}, "guest_off_its_site_Å": 0.12, "largest_move_of_a_host_atom_Å": 0.16, "the_cell's_moment_μB": 3, "moment_on_the_guest_μB": 2.67, "highest_filled_orbital": {"eV": 0.81, "percent_on_the_guest": 56}, "lowest_empty_orbital": {"eV": 5.0, "percent_on_the_guest": 24}}}}}, "structure": {"host": {"relaxed_in": "r²SCAN", "relaxed_by": "our DFT code", "cell": {"a": 5.39}, "sites": [["Zn", "4a", 0, 0, 0], ["S", "4c", 0.25, 0.25, 0.25]], "starting_structure": "a measured one from the Crystallography Open Database"}, "defect_in_r²SCAN": {"supercell_vectors_Å": [[-8.085, 0.0, 8.085], [0.0, 8.085, 8.085], [-8.085, 8.085, 0.0]], "the_16_nearest_atoms_from_the_guest_by_charge_Å": {"+1": [["S", 1.36, -1.32, -1.36], ["S", -1.37, -1.32, 1.36], ["S", 1.34, 1.38, 1.33], ["S", -1.34, 1.38, -1.34], ["Zn", 2.73, -2.68, 0.03], ["Zn", 0.02, -2.68, 2.73], ["Zn", -0.04, -2.68, -2.74], ["Zn", -2.74, -2.68, -0.04], ["Zn", 2.71, 0.02, 2.72], ["Zn", -2.73, 0.02, -2.72], ["Zn", 2.72, 0.09, -2.73], ["Zn", -2.73, 0.08, 2.72], ["Zn", 2.71, 2.77, -0.04], ["Zn", -0.04, 2.76, 2.71], ["Zn", 0.03, 2.76, -2.71], ["Zn", -2.72, 2.76, 0.03]], "0": [["S", 1.46, 1.24, 1.46], ["S", -1.44, 1.28, -1.45], ["S", 1.38, -1.48, -1.33], ["S", -1.33, -1.48, 1.38], ["Zn", -2.71, 2.6, 0.01], ["Zn", 0.01, 2.6, -2.71], ["Zn", 2.74, 2.59, 0.03], ["Zn", 0.03, 2.59, 2.74], ["Zn", -2.68, -0.12, 2.72], ["Zn", 2.72, -0.12, -2.68], ["Zn", -2.73, -0.16, -2.73], ["Zn", 0.02, -2.81, -2.67], ["Zn", -2.67, -2.81, 0.02], ["Zn", 2.76, -0.15, 2.76], ["Zn", 2.71, -2.81, 0.02], ["Zn", 0.02, -2.81, 2.71]]}}}, "notes": {"on all the methods": ["Charges from +3 to −3 were calculated, in a supercell of 54 atoms whose images lie 11.4 Å apart. There, at one mean-value k-point, away from Γ, VASP relaxed 63 defect structures with PBEsol, and then, with r²SCAN, the best at each charge that the defect held. A relaxation stops, often at its first step in the second functional, once it is predicted to gain under 4 meV more in the first or 8 meV in the second (16 after its first step), and that gain is counted. One that runs out of steps may have up to 50 meV left. The size correction (after Kumagai and Oba) uses a static permittivity of 8.5. Of the structures in PBEsol, 20 began from random distortions, at charges of +3, +2, +1, 0 and −1. Where PBEsol left other forms near the best there, the lowest few were relaxed in r²SCAN too. Last, one in PBEsol began from the best structure of a nearby charge. That stage found no clearly lower state that is counted.", "Only the nearest neighbours are listed, so longer bonds may be left out.", "Every value leaves out spin–orbit coupling, which in r²SCAN narrows the host's gap by 0.02 eV (1%).", "The host was relaxed with its symmetry kept. On a coarser k-mesh that both codes took, VASP's gap with the supercell's PAW files differs from our DFT code's in HSE06 by −0.023 eV (−0.7%), and in DD-RSH-CAM by −0.018 eV (−0.4%).", "DD-RSH-CAM's share of exact exchange comes from the electronic permittivity in r²SCAN, and wasn't made self-consistent. Fitted to the screening in the random-phase approximation on r²SCAN's bands, its inverse range is 1.30 Å⁻¹.", "The search can still miss a lower structure. In 91 settled defects of a random sample, twelve further random starting structures at each charge that they held lowered the least energy at some Fermi level by over 0.1 eV in 11, in r²SCAN's first supercell. The median of those falls was 0.4 eV (17% of the gap), and the largest 1.9 eV. Counting unstable charges too, 27 of 424 states fell by over 0.1 eV. This record's values include no such further random structures.", "To scale any error here, 0.1 eV is 3% of this crystal's gap in HSE06. The tests and other runs of ours that the methods' notes cite mostly used earlier builds of the programs."], "on r²SCAN": ["At a charge of −3, HSE06's search found another spin lower, by up to 1.54 eV. That may not have been run or counted in r²SCAN, so its energy there may be too high, and a level wrong or missing.", "Aligned by the mean electrostatic potential, HSE06's valence-band top lies 0.45 eV below r²SCAN's, and its conduction-band bottom 0.22 eV above r²SCAN's, whose gap is 2.70 eV with the supercell's settings. Unless it is said below, a deep level stays put while those edges move, so its depth changes by that edge's shift.", "With r²SCAN, VASP also relaxed the states that are stable or nearly so in a larger supercell, of 128 atoms whose images lie 15.2 Å apart, and corrected them likewise. That changed their energies by +0.04 eV at +2, +0.01 eV at +1, +0.03 eV at 0 and 0.00 eV at −1. The results include those changes, while the structures and the relaxation that follows a capture are the first cell's. Any other charge takes the change of the nearest one that was repeated. Counting from the valence-band top, the first cell alone gave (+2/+1) at 0.01 eV; (+1/0) at 1.91 eV.", "No negative state was found to be stable in the gap (though the crossing (0/−1) lies only 0.20 eV inside the conduction band).", "At a charge of +1, with two unpaired electrons and 90% of the atoms' spin on one V, it has 4 S at 2.34 Å, where Zn had 4 S at 2.33 Å. At a charge of 0, with three unpaired electrons and 93% of the atoms' spin on one V, it has 4 S at 2.42 Å, where Zn had 4 S at 2.33 Å.", "Of that relaxation, 0.13 eV is the correction for the cell's size, mostly for the ions' polarisation beyond it. The motion and its forces are only those within the cell. By the forces that set off that motion, the phonons' mean energy is 34 meV, and so the Huang–Rhys factor is 14. That makes the band 0.30 eV wide at half its height in the cold, and 0.39 eV at 300 K. The two states' parabolas cross 1.1 eV up, which is the classical barrier to capture without light. Any error in HSE06's gap passes into these energies. Stiff modes rule the phonons' mean energy, so the Huang–Rhys factor is a lower bound. This isn't the light of a transition within V's own d or f shells, which wasn't calculated. In our tests of an earlier version of this method in GaN, emission peaks were 0.15 to 0.9 eV too low, or 4 to 26% of its gap.", "Where V has a partly filled d or f shell, its levels are less sure, since r²SCAN misplaces such a shell.", "With the Fermi level at the valence-band top, the formation energy is 9.31 eV at a charge of −2. By these runs that charge is never stable, and in a larger cell the defect may not keep it.", "No formation energy is given at a charge of −3, where the spin that lay lowest in PBEsol had some of its charge in a band, so that the one that was kept may be an excited state.", "With the Fermi level less than 0.62 eV above the valence-band top its energy is below zero, so it would form until it had pushed the Fermi level back.", "The size correction reaches 1.9 eV in the first supercell, so the energy at a charge of +3 is less sure. HSE06 often makes so wide a gap too narrow, by a few tenths of an eV or, in the widest, by over 2 eV, so levels may lie further from one edge or both than is given, and one just inside the true gap may be missed. The edges' error also passes into the formation energies of charged states, and of those with a shallow or localised carrier.", "The chemical potentials rest on energies at 0 K in r²SCAN, by our DFT code, of the elements, the host and any competing phases, each relaxed within its symmetry and searched for lower magnetic states in small cells. Those phases were picked from lists of known and predicted crystals by earlier calculations and learned potentials' estimates, so one may have been missed. Unmeasured cells that seem to be only the host with a little of the guest weren't counted.", "The formation energy depends only on the difference between the two chemical potentials, and other pairs may give the same."], "on HSE06": ["Our DFT code then relaxed the perfect cell and eight of the defect's structures in HSE06, on the same lattice. The perfect cell's atoms hardly moved. The valence-band top is the perfect cell's highest level, moved by HSE06's step from its k-point to the true top, and the gap of 3.4 eV is HSE06's by our DFT code.", "At each structure's end our DFT code searched for a lower electronic state, with the net spin free. The atoms were held in that search, so it can miss a state that is lower only once they have moved. At a charge of −3 the state that counts is that search's, with four unpaired electrons, and lies 1.54 eV below the state with no net spin from which the search began, which is part of its gain on relaxing.", "With r²SCAN, VASP also relaxed the states that are stable or nearly so in a larger supercell, of 128 atoms whose images lie 15.2 Å apart, and corrected them likewise. That changed their energies by +0.04 eV at +2, +0.01 eV at +1, +0.03 eV at 0 and 0.00 eV at −1. HSE06 wasn't run in that cell, and its energies at those charges are given the same changes. Any other charge takes the change of the nearest one that was repeated.", "As the Fermi level rises through the gap, the defect's charge goes from +1 to 0. (+1/0) lies 1.79 eV above the valence-band top and 1.59 eV below the conduction-band bottom. No negative state was found to be stable in the gap (though the crossing (0/−1) lies only 0.31 eV inside the conduction band).", "At a charge of +1, with two unpaired electrons and 93% of the atoms' spin on one V, it has 4 S at 2.32 Å, where Zn had 4 S at 2.33 Å. At a charge of 0, with three unpaired electrons and 87% of the atoms' spin on one V, it has 4 S at 2.40 Å, where Zn had 4 S at 2.33 Å.", "The defect's own relaxation in HSE06 gained 0.04 eV at +3, 0.03 eV at +2, 0.01 eV at +1, 0.01 eV at 0, 0.01 eV at −1, 0.05 eV at −2 and 2.04 eV at −3.", "At a charge of 0 the defect can capture a hole from the valence-band top, which frees 1.79 eV. The atoms then move, by 2.4 amu^½ Å in mass-weighted distance, and give 0.47 eV to phonons, so the emission peaks at 1.31 eV. Of that relaxation, 0.14 eV is the correction for the cell's size, mostly for the ions' polarisation beyond it. The motion and its forces are only those within the cell. By the forces that set off that motion, the phonons' mean energy is 35 meV, and so the Huang–Rhys factor is 14. That makes the band 0.30 eV wide at half its height in the cold, and 0.39 eV at 300 K. The two states' parabolas cross 0.91 eV up, which is the classical barrier to capture without light. Any error in HSE06's gap passes into these energies. Stiff modes rule the phonons' mean energy, so the Huang–Rhys factor is a lower bound. This isn't the light of a transition within V's own d or f shells, which wasn't calculated. This hybrid's light, as it's calculated here, wasn't checked against measurement.", "Where V has a partly filled d or f shell, its levels are less sure, since its starting structures and spins come from semilocal functionals, and a hybrid too can misplace such a shell.", "HSE06 often makes so wide a gap too narrow, by a few tenths of an eV or, in the widest, by over 2 eV, so levels may lie further from one edge or both than is given, and one just inside the true gap may be missed."], "on DD-RSH-CAM": ["Our DFT code then relaxed the perfect cell and eight of the defect's structures in DD-RSH-CAM, on the same lattice. The perfect cell's atoms hardly moved. The valence-band top is the perfect cell's highest level, moved by DD-RSH-CAM's step from its k-point to the true top, and the gap of 4.1 eV is DD-RSH-CAM's by our DFT code. DD-RSH-CAM's share of exact exchange falls from 100% at short range to 18% at long range, which is the inverse of the crystal's electronic permittivity, and is half way between at 0.4 Å.", "At each structure's end our DFT code searched for a lower electronic state, with the net spin free. The atoms were held in that search, so it can miss a state that is lower only once they have moved. At a charge of −3 the state that counts is that search's, with four unpaired electrons, and lies 1.88 eV below the state with no net spin from which the search began, which is part of its gain on relaxing.", "With r²SCAN, VASP also relaxed the states that are stable or nearly so in a larger supercell, of 128 atoms whose images lie 15.2 Å apart, and corrected them likewise. That changed their energies by +0.04 eV at +2, +0.01 eV at +1, +0.03 eV at 0 and 0.00 eV at −1. DD-RSH-CAM wasn't run in that cell, and its energies at those charges are given the same changes. Any other charge takes the change of the nearest one that was repeated.", "No negative state was found to be stable in the gap (though the crossing (0/−1) lies only 0.42 eV inside the conduction band).", "At a charge of +1, with two unpaired electrons and 95% of the atoms' spin on one V, it has 4 S at 2.32 Å, where Zn had 4 S at 2.33 Å. At a charge of 0, with three unpaired electrons and 89% of the atoms' spin on one V, it has 4 S at 2.40 Å, where Zn had 4 S at 2.33 Å.", "The defect's own relaxation in DD-RSH-CAM gained 0.09 eV at +3, 0.05 eV at +2, 0.02 eV at +1, 0.01 eV at 0, 0.01 eV at −1, 0.13 eV at −2 and 2.49 eV at −3.", "Of that relaxation, 0.14 eV is the correction for the cell's size, mostly for the ions' polarisation beyond it. The motion and its forces are only those within the cell. By the forces that set off that motion, the phonons' mean energy is 36 meV, and so the Huang–Rhys factor is 14. That makes the band 0.32 eV wide at half its height in the cold, and 0.41 eV at 300 K. The two states' parabolas cross 1.2 eV up, which is the classical barrier to capture without light. Any error in DD-RSH-CAM's gap passes into these energies. Stiff modes rule the phonons' mean energy, so the Huang–Rhys factor is a lower bound. This isn't the light of a transition within V's own d or f shells, which wasn't calculated. This hybrid's light, as it's calculated here, wasn't checked against measurement.", "Where V has a partly filled d or f shell, its levels are less sure, since its starting structures and spins come from semilocal functionals, and a hybrid too can misplace such a shell."]}, "run_times": ["HSE06 single point, with a search for lower states, in our DFT code, 2 runs (54 atoms): 117 to 173 s each on 8 vCPUs (AMD EPYC).", "HSE06 relaxation, with a search for lower states, in our DFT code, 10 runs (54 atoms): 139 to 2,792 s each on 8 vCPUs (AMD EPYC, Intel Xeon).", "HSE06 band edges of the host in our DFT code (2 atoms): 5 s on 16 vCPUs (AMD EPYC).", "DD-RSH-CAM single point, with a search for lower states, in our DFT code, 2 runs (54 atoms): 278 to 439 s each on 8 vCPUs (AMD EPYC, Intel Xeon).", "DD-RSH-CAM relaxation, with a search for lower states, in our DFT code, 10 runs (54 atoms): 151 to 6,601 s each on 8 vCPUs (AMD EPYC, Intel Xeon).", "DD-RSH-CAM band edges of the host in our DFT code (2 atoms): 7 s on 16 vCPUs (AMD EPYC).", "HSE06 single point of a reference in our DFT code, 2 runs (1 to 2 atoms): 14 to 20 s each on 8 vCPUs (AMD EPYC).", "r²SCAN single point, with a search for lower states, in our DFT code, 3 runs (54 atoms): 46 to 91 s each on 8 vCPUs (AMD EPYC, Intel Xeon).", "r²SCAN single point of a reference in our DFT code, 2 runs (1 to 2 atoms): 3 to 4 s each on 8 vCPUs (AMD EPYC)."]}